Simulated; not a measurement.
{"formula": "ThWB4", "space_group": "Cmmm", "property": "Bader charges", "method": {"name": "r²SCAN, with Bader's analysis of the density", "program": "our DFT code", "known_error": "In our tests on over 100 crystals, our DFT code's and VASP's mean charges of an element differed by 0.01 e in the median, and by about 0.3 e at most, in perchlorates, where our DFT code's match a calculation with all the electrons."}, "notes": ["Sites are numbered by element in the order of the structure's list, and are given only where an element's atoms differ by 0.05 e or more.", "A Bader charge is not an oxidation state: in a salt it's usually smaller, and in an alloy it also counts how the atoms share the space.", "Our own script averages the atoms' charges, and gives any maximum of the density on a bond between two like atoms of a non-metal or metalloid to those atoms.", "Electrons between the atoms, as in an electride, count as an atom's unless the density has a maximum there.", "The values leave out spin–orbit coupling."], "values": {"mean_charges_e": {"Th": 1.86, "W": 0.72, "B": -0.64}, "charges_of_unlike_sites_e": {"B1": -0.73, "B2": -0.61, "B3": -0.62}, "mean_basin_volumes_Å3": {"Th": 18.3, "W": 14.0, "B": 9.0}}, "structure": {"cell": {"a": 7.512, "b": 9.651, "c": 3.764}, "sites": [["Th", "4i", 0, 0.1979, 0], ["W", "4g", 0.329, 0, 0], ["B", "4h", 0.1292, 0, 0.5], ["B", "4j", 0, 0.4101, 0.5], ["B", "8q", 0.2203, 0.3439, 0.5]], "relaxed_in": "r²SCAN", "starting_structure": "a calculated one from the Materials Project"}, "ground_state": {"method": "r²SCAN", "program": "our DFT code", "energy_above_hull_meV_per_atom": 0, "magnetic_order": "none"}, "run_times": {"this_property": ["Our DFT code, r²SCAN single point with Bader charges (12 atoms, 640 k-points): 30 s on 4 vCPUs (AMD EPYC)."]}}